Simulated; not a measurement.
{"formula": "Ru2ZnSb", "space_group": "Fm-3m", "property": "relaxed structure and formation energy", "method": {"name": "r²SCAN", "program": "dft", "known_error": "On compounds other than oxides and halides in our tests, it missed measured formation enthalpies by 0.06 eV per atom and volumes by 1.6% on average. Its competing phases and elements may have used any of our builds. Put on one zero, their energies agreed within 0.13 meV per atom in nine of ten, but about one magnetic run in fifty ended in another state."}, "notes": ["A learned potential took the relaxation's first steps, and DFT finished it. No distortion of lower symmetry was looked for, except any that an order of spins or orbitals brings, so the crystal may be unstable against one.", "The values with spin–orbit coupling rest on a further run, with no atom moved. All the others leave it out.", "The hull is built from a list of measured and predicted phases of these elements, in the same method. Most of those were relaxed by a learned potential and then loosely by DFT, which in a few left the potential's cell as it was.", "In our tests the cohesive energies of 22 transition metals missed by 0.4 eV per atom on average, and a compound carries its elements' errors in proportion.", "The states at the Fermi level are averaged over about 0.1 eV.", "The formation energy is relative to hcp Ru, hcp Zn and rhombohedral Sb.", "Our list of phases has no other structure of this formula, so none was compared."], "values": {"formation_energy_eV_per_atom": -0.125, "energy_above_hull_meV_per_atom": 50, "cohesive_energy_eV_per_atom": 4.28, "band_gap_eV": 0.0, "states_at_fermi_level_per_eV_per_atom": 0.3, "unenhanced_sommerfeld_coefficient_mJ_per_K2_per_mol_of_atoms": 0.72, "density_g_per_cm3": 10.93, "volume_Å3_per_atom": 14.79, "magnetic_order": "none", "formation_energy_with_spin_orbit_eV_per_atom": -0.119, "band_gap_with_spin_orbit_eV": 0.0, "states_at_fermi_level_with_spin_orbit_per_eV_per_atom": 0.31, "dimensions_of_bonding": 3, "is_polar": false, "nearest_neighbours_Å": {"Ru–Sb": 2.68, "Ru–Zn": 2.68}, "neighbours": {"Ru": "4 Zn at 2.68 Å, 4 Sb at 2.68 Å and 6 Ru at 3.09 Å", "Zn": "8 Ru at 2.68 Å and 6 Sb at 3.09 Å", "Sb": "8 Ru at 2.68 Å and 6 Zn at 3.09 Å"}, "lowest_mixture_of_other_formulas": [{"formula": "Ru9Zn7Sb8", "space_group": "Fm-3m", "share_of_atoms": 0.75, "formation_energy_eV_per_atom": -0.224, "structure_is_from": "the Materials Project"}, {"formula": "Ru", "share_of_atoms": 0.208}, {"formula": "RuZn3", "space_group": "I4/mmm", "share_of_atoms": 0.042, "formation_energy_eV_per_atom": -0.175, "structure_is_from": "the Materials Project"}], "energy_above_that_mixture_meV_per_atom": 50}, "structure": {"cell": {"a": 6.185}, "sites": [["Ru", "8c", 0.25, 0.25, 0.25], ["Zn", "4a", 0, 0, 0], ["Sb", "4b", 0.5, 0.5, 0.5]], "relaxed_in": "r²SCAN", "before_relaxation": {"source": "a calculated one from the Alexandria database", "space_group": "Fm-3m", "cell": {"a": 6.25}, "sites": [["Ru", "8c", 0.25, 0.25, 0.25], ["Zn", "4a", 0, 0, 0], ["Sb", "4b", 0.5, 0.5, 0.5]]}}, "notes_on_the_results": {"notes": ["The relaxed crystal is itself among the listed phases, one built by analogy.", "No lower state came from starting with parallel spins."]}, "run_times": {"relaxation_and_ground_state": ["The learned potential PET-MAD, first guess at the structure, which DFT may not use (4 atoms): 12 s on 4 vCPUs (AMD EPYC).", "r²SCAN single point, 4 runs (4 atoms): from 5 s (8×8×8 k-mesh, light settings) to 7 s (6×6×6 k-mesh, spin-polarised) on 4 vCPUs (AMD EPYC), summing to 24 s.", "r²SCAN relaxation, 2 runs (4 atoms): 7 s (9×9×9 k-mesh, 5 steps) and 12 s (15×15×15 k-mesh, 4 steps) on 4 vCPUs (AMD EPYC).", "r²SCAN single point with band energies (4 atoms, 9×9×9 k-mesh, bands at 132 k-points): 8 s on 4 vCPUs (AMD EPYC).", "r²SCAN single point with density of states (4 atoms, 13×13×13 k-mesh): 9 s on 4 vCPUs (AMD EPYC).", "r²SCAN+SOC single point with density of states (4 atoms, 13×13×13 k-mesh): 9 s on 16 vCPUs (AMD EPYC).", "Together these used 7.2 vCPU-minutes."]}}